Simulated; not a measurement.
{"formula": "CsAg(NO3)2", "space_group": "C2/m", "property": "Raman spectrum", "method": {"name": "harmonic modes at Γ, from force constants, Born charges and Raman tensors by perturbation theory in r²SCAN, with Placzek's formula for a powder's areas at 532 nm and 300 K, off resonance", "program": "The DFT code, with our own scripts for the modes, their symmetries and their areas", "known_error": "In our tests on 40 insulators, half of 110 measured Raman lines were met within 1.4%, and nine in ten within 7%; the line of largest area was the one that is measured strongest in 8 of 10 crystals (whose spectra we took from memory), and no efficiency was set against a measured one."}, "notes": ["Strongest means of largest area. Widths aren't calculated, and a narrow line may stand taller.", "Only a few kinds of bond are examined in naming a mode's motion, so it may also stretch others.", "The remaining notes are on the crystal's structure and ground state.", "r²SCAN puts Cu's and Ag's filled d levels too high, so such a compound's gap is typically 0.8 to 1.5 eV too narrow, and can close."], "caution": "Some of these results are doubtful; see the notes after them.", "structure": {"cell": {"a": 20.633, "b": 5.572, "c": 5.496, "beta": 96.13}, "sites": [["Cs", "4i", 0.0905, 0, 0.286], ["Ag", "4i", 0.3213, 0, 0.1796], ["N", "4i", 0.2597, 0, 0.6617], ["N", "4i", 0.4611, 0, 0.2344], ["O", "4i", 0.2186, 0, 0.8127], ["O", "4i", 0.2408, 0, 0.436], ["O", "4i", 0.3196, 0, 0.7322], ["O", "4i", 0.4786, 0, 0.7414], ["O", "8j", 0.0702, 0.3051, 0.7781]], "relaxed_in": "r²SCAN", "starting_structure": "a calculated one from the Materials Project"}, "values": {"lines_allowed_by_symmetry": 30, "strongest_line_cm-1": 102, "strongest_line_percent_of_area": 44, "strongest_line_efficiency_1e-9_per_cm_per_sr": 240, "total_efficiency_1e-9_per_cm_per_sr": 540, "lines": [{"frequency_cm-1": 29, "symmetry": "Bg", "area_percent_of_strongest": null, "kinetic_energy_and_motion": "Ag 70%, Cs 18%"}, {"frequency_cm-1": 32, "symmetry": "Ag", "area_percent_of_strongest": null, "kinetic_energy_and_motion": "Ag 45%, Cs 36%"}, {"frequency_cm-1": 46, "symmetry": "Ag", "area_percent_of_strongest": null, "kinetic_energy_and_motion": "Cs 57%, Ag 28%"}, {"frequency_cm-1": 49, "symmetry": "Bg", "area_percent_of_strongest": null, "kinetic_energy_and_motion": "Cs 63%, Ag 26%"}, {"frequency_cm-1": 50, "symmetry": "Ag", "area_percent_of_strongest": 5, "kinetic_energy_and_motion": "Cs 40%, Ag 36%, O 20%"}, {"frequency_cm-1": 70, "symmetry": "Ag", "area_percent_of_strongest": 3, "kinetic_energy_and_motion": "O 65%, Cs 24%"}, {"frequency_cm-1": 75, "symmetry": "Ag", "area_percent_of_strongest": 1, "kinetic_energy_and_motion": "Cs 39%, O 27%, Ag 27%"}, {"frequency_cm-1": 77, "symmetry": "Bg", "area_percent_of_strongest": 2, "kinetic_energy_and_motion": "O 75%, N 15%; shifts NO₃ groups"}, {"frequency_cm-1": 102, "symmetry": "Bg", "area_percent_of_strongest": 100, "kinetic_energy_and_motion": "O 96%; turns NO₃ groups"}, {"frequency_cm-1": 123, "symmetry": "Bg", "area_percent_of_strongest": 2, "kinetic_energy_and_motion": "O 81%"}, {"frequency_cm-1": 133, "symmetry": "Bg", "area_percent_of_strongest": 28, "kinetic_energy_and_motion": "O 98%; turns NO₃ groups"}, {"frequency_cm-1": 137, "symmetry": "Bg", "area_percent_of_strongest": "<1", "kinetic_energy_and_motion": "O 90%; turns NO₃ groups"}, {"frequency_cm-1": 140, "symmetry": "Ag", "area_percent_of_strongest": "<1", "kinetic_energy_and_motion": "O 77%; shifts NO₃ groups"}, {"frequency_cm-1": 156, "symmetry": "Ag", "area_percent_of_strongest": 5, "kinetic_energy_and_motion": "O 68%, Ag 17%; shifts NO₃ groups"}, {"frequency_cm-1": 179, "symmetry": "Ag", "area_percent_of_strongest": 1, "kinetic_energy_and_motion": "O 84%; shifts NO₃ groups"}, {"frequency_cm-1": 200, "symmetry": "Ag", "area_percent_of_strongest": 2, "kinetic_energy_and_motion": "O 52%, Ag 36%; stretches Ag–O"}, {"frequency_cm-1": 238, "symmetry": "Ag", "area_percent_of_strongest": 7, "kinetic_energy_and_motion": "O 93%; turns NO₃ groups"}, {"frequency_cm-1": 239, "symmetry": "Bg", "area_percent_of_strongest": 7, "kinetic_energy_and_motion": "O 93%; turns NO₃ groups"}, {"frequency_cm-1": 719, "symmetry": "Bg", "area_percent_of_strongest": "<1", "kinetic_energy_and_motion": "O 94%; bends NO₃ groups"}, {"frequency_cm-1": 726, "symmetry": "Ag", "area_percent_of_strongest": 1, "kinetic_energy_and_motion": "O 94%; bends NO₃ groups"}, {"frequency_cm-1": 733, "symmetry": "Ag", "area_percent_of_strongest": 2, "kinetic_energy_and_motion": "O 93%; bends NO₃ groups"}, {"frequency_cm-1": 734, "symmetry": "Ag", "area_percent_of_strongest": 2, "kinetic_energy_and_motion": "O 94%; bends NO₃ groups"}, {"frequency_cm-1": 806, "symmetry": "Bg", "area_percent_of_strongest": 2, "kinetic_energy_and_motion": "N 78%, O 22%; bends NO₃ groups"}, {"frequency_cm-1": 821, "symmetry": "Ag", "area_percent_of_strongest": "<1", "kinetic_energy_and_motion": "N 78%, O 22%; bends NO₃ groups"}, {"frequency_cm-1": 1068, "symmetry": "Ag", "area_percent_of_strongest": 30, "kinetic_energy_and_motion": "O 100%; stretches N–O symmetrically"}, {"frequency_cm-1": 1072, "symmetry": "Ag", "area_percent_of_strongest": 19, "kinetic_energy_and_motion": "O 99%; stretches N–O symmetrically"}, {"frequency_cm-1": 1322, "symmetry": "Bg", "area_percent_of_strongest": 1, "kinetic_energy_and_motion": "N 72%, O 28%; stretches N–O antisymmetrically"}, {"frequency_cm-1": 1348, "symmetry": "Ag", "area_percent_of_strongest": "<1", "kinetic_energy_and_motion": "N 72%, O 28%; stretches N–O antisymmetrically"}, {"frequency_cm-1": 1381, "symmetry": "Ag", "area_percent_of_strongest": 1, "kinetic_energy_and_motion": "N 72%, O 28%; stretches N–O antisymmetrically"}, {"frequency_cm-1": 1448, "symmetry": "Ag", "area_percent_of_strongest": 1, "kinetic_energy_and_motion": "N 71%, O 29%; stretches N–O antisymmetrically"}], "optical_modes_by_where_symmetry_allows_them": {"Raman": "19Ag + 11Bg", "infrared": "10Au + 17Bu"}, "mean_electronic_permittivity": 2.59}, "ground_state": {"method": "r²SCAN", "program": "dft", "energy_above_hull_meV_per_atom": 0, "magnetic_order": "none"}, "notes_on_the_results": {"notes": ["Its lines under 50 cm⁻¹ aren't counted among the strongest, in the shares or in the efficiencies. They lie close to the laser's own line, and their areas go nearly as the inverse square of an unsure frequency. As calculated, and in percent of the strongest line above 50 cm⁻¹, those areas are 81 at 29, 7 at 32, 6 at 46 and 24 at 49 cm⁻¹.", "In the vibration at 102 cm⁻¹, with the largest move of an atom taken as 0.1 Å, the first-order changes of length include −0.04 to +0.04 Å for Cs–O (3.12 to 3.71 Å long, and changing most at 3.35).", "For the three strongest lines above 50 cm⁻¹, the sites with at least 15% of the kinetic energy are: O1 (74%) and O3 (18%) in the Bg line at 102 cm⁻¹; O3 (34%), O2 (34%) and O1 (31%) in the Ag line at 1068 cm⁻¹; O5 (86%) in the Bg line at 133 cm⁻¹. An element's sites are numbered in the structure's order.", "In its harmonic spectrum, by frozen waves, a mode at Γ or on the zone's boundary is too soft, beside the calculation's noise, to be sure of its frequency or that it's real."]}, "run_times": {"this_property": ["r²SCAN DFPT Γ-point phonons, permittivity and Born charges with their ground state (20 atoms, 36 k-points, further k-points of its own for the field's response): 38 s on 16 vCPUs (AMD EPYC).", "r²SCAN DFPT Raman tensors and χ⁽²⁾ with their ground state (20 atoms, 3×3×3 k-mesh, 4×4×4 k-mesh for the density and further k-points of its own for the field's response): 2.4 min on 16 vCPUs (Intel Xeon).", "Together these used 48 vCPU-minutes."]}}